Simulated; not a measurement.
{"subject": "Diffusion of one Au adatom on Ru(10-10)", "series": ["Adatoms on Ru(10-10), in which the adatom changes", "Au adatoms on metals' hcp (10-10) faces, in which the substrate's metal changes"], "substrate": "The cell has Ru₆₄ and one adatom, in 10.76 × 8.49 Å at 90°, and is 23.3 Å high. It was cut from the hcp crystal (a = 2.691 Å in PBEsol, and r²SCAN+rVV10's c/a of 1.577), with close-packed rows along x, and its lowest 24 atoms are held. The clean slab was relaxed in each semilocal method, also from one random shake, which found nothing lower by over 0.02 eV. No other reconstruction was tried, whatever the real face does.", "method": {"PBEsol": "Plane-wave PAW in the DFT code, with a cutoff of 420 eV (the middle of a smooth one), 3 × 4 k-points shifted off Γ, Gaussian smearing of 0.15 eV extrapolated to zero, and a dipole correction. Sites and saddles were run without spin, unless a test of each found a lower magnetic state. Each site and saddle is converged to 0.03 eV/Å on DFT's own forces, and each saddle's DFT curvature along its path is negative or nearly zero, unless a doubt says otherwise. Forces had an SCF tolerance of 1e-6 eV an atom, which is looser than the default. Each energy had the default, and the program's search for lower electronic states. In a magnetic slab that search keeps the order of the slab's moments.", "r²SCAN+rVV10": "Converged in the same way at its own lattice constant (+0.2%), with a cutoff of 450 eV. Its points began at PBEsol's, and it had no search of its own for other sites or paths.", "RPBE": "Converged in the same way at its own lattice constant (+1.6%), with a cutoff of 420 eV. Its points began at PBEsol's, and it had no search of its own for other sites or paths.", "search": "The learned potential PET-MAD-S v1.6.0 and then PET-OMAD-S v1.0.0, corrected to this case's 19 PBEsol points, proposed the structures. From 10 unlike places it found 2 sites and traced 2 paths between sites, and 6 exchanges with one surface atom, of which DFT followed the lowest if it came within about 0.6 eV of the hops. Every energy here is DFT's, but which sites a saddle joins, and the stability of each point in other directions, rest on that corrected potential. An exchange that DFT didn't follow can still end far below the adatom's lowest site.", "left_out": "The energies have no zero-point or thermal part, and no spin–orbit coupling. The cell is neutral, and the surface has no defects but those named."}, "known_errors": ["Against 87 measured barriers on flat faces, mostly of metals, r²SCAN+rVV10's median error is 26% (0.08 eV), more often too high than too low, which misses our mark of 20%. Between cases that share an adatom or a substrate and differ by over 0.1 eV, it has the right order in 169 of 186 pairs, with a mean error of 47% of the mean difference. The measurements have errors too, and those of different laboratories sometimes differ severalfold. On the 67 that all three have, the median errors are 25% in r²SCAN+rVV10, 26% in PBEsol and 19% in RPBE.", "Against 26 measured adsorption energies of metal atoms, nearly all on metals, r²SCAN+rVV10's median error is 26% (0.53 eV; always guessing the measured median gives 15%), and it binds too strongly in 21. That misses our mark of 10%.", "A harder search from other starts, begun on another potential, was made for 24 random cases of this sort. It changed none of 31 barriers by over 0.03 eV, and 2 more had a value in only one of the searches. Rearranged structures are only met by chance, and it met one over 0.1 eV below the usual search's lowest in 1 of those cases. In one its lowest site was 1.6 eV (20%) higher.", "In 15 random cases on flat metals, two more layers with a finer k-mesh and more vacuum changed barriers by a mean of 0.01 eV (2% of their mean size) and at most 0.03 eV, and adsorption energies by a mean of 0.04 eV (1% or less of their mean size) and at most 0.14 eV. In 1 case the larger cell gave no barrier. In one more the two cells' lowest sites were unlike structures, 2.8 eV apart.", "In 11 random cases on flat metals, a wider cell changed barriers by a mean of 0.01 eV (3% of their mean size) and at most 0.07 eV, and adsorption energies by a mean of 0.04 eV (1% of their mean size) and at most 0.11 eV. In one more the two cells' lowest sites were unlike structures, 1.1 eV apart."], "meanings": "An adsorption energy is from the clean slab and the free atom, and is negative where the atom binds. A barrier for hopping is the highest saddle on the lowest route that was found from the adatom's lowest site to a copy of it, less that site's energy. A structure counts as rearranged, and not as a site, if an atom of the slab has left its place, or if the adatom lies over 2 Å below where it would touch the slab from above (by covalent radii).", "doubts": ["Some of these results are doubtful; see the notes after them."], "energies_eV": {"barrier for hopping, in the easiest direction": {"PBEsol": 0.243, "r²SCAN+rVV10": 0.219, "RPBE": 0.184}, "barrier for hopping, in any other direction": {"PBEsol": 0.673, "r²SCAN+rVV10": 0.662, "RPBE": 0.407}, "adsorption energy": {"PBEsol": -3.989, "r²SCAN+rVV10": -4.054, "RPBE": -2.917}}, "agreement_between_methods": ["The barrier for hopping spans 0.059 eV among these 3 methods, or 27% of their mean size.", "The adsorption energy spans 1.137 eV among these 3 methods, or 31% of their mean size.", "They agree on the sign of each energy that more than one of them gives."], "rates_per_second": {"about": "At 25, 100, 250 and 400 °C, for crossing one copy of that saddle from the site that its barrier counts from, by transition-state theory with no tunnelling or recrossing. Every method takes PBEsol's prefactors, which treat the adatom alone, on a held slab, as a quantum harmonic oscillator. The prefactors haven't been checked against measurements, and an error of 0.1 eV in a barrier changes a rate 49-fold at 25 °C and 5.6-fold at 400 °C.", "hopping, in the easiest direction": {"prefactor": "3.2e12, 3.2e12, 3.2e12, 3.2e12 (from vibrations of 1.3, 2.1 and 3.7 THz at the site, and 0.8 and 3.9 THz across the saddle)", "PBEsol": "2.5e8, 1.7e9, 1.5e10, 4.9e10", "r²SCAN+rVV10": "6.4e8, 3.6e9, 2.5e10, 7.4e10", "RPBE": "2.5e9, 1.1e10, 5.4e10, 1.4e11", "fastest_over_slowest": "9.9, 6.3, 3.7, 2.8"}, "hopping, in any other direction": {"prefactor": "1.6e12, 1.6e12, 1.6e12, 1.6e12 (from vibrations of 1.3, 2.1 and 3.7 THz at the site, and 1.7 and 3.6 THz across the saddle)", "PBEsol": "6.7e0, 1.3e3, 5.2e5, 1.4e7", "r²SCAN+rVV10": "1.0e1, 1.8e3, 6.6e5, 1.8e7", "RPBE": "2.1e5, 5.1e6, 1.9e8, 1.4e9", "fastest_over_slowest": "3.1e4, 3.9e3, 3.7e2, 98"}}, "routes_in_PBEsol": {"barrier for hopping, in the easiest direction": "The route runs along the close-packed rows. On the corrected potential the route has 1 move, of 2.7 Å, and advances by (2.7, 0.0) Å.", "barrier for hopping, in any other direction": "The route runs across the close-packed rows. On the corrected potential the route has 2 moves, of 2.7 and 2.4 Å, and advances by (0.0, 4.2) Å."}, "sites_and_saddles_in_PBEsol": {"lowest site": {"place": "a long bridge, in the trough", "nearest_neighbours_A": "2 Ru at 2.69, 2 Ru at 2.70", "height_over_the_clean_slab's_outermost_atom_A": 1.64, "most_displaced_atom_of_the_slab": "Ru, by 0.05 Å", "adatom's_Bader_charge_e": -0.29, "adatom's_Hirshfeld_moment_muB": 0.0, "change_in_the_work_function_eV": -0.07, "atoms_around_the_adatom_A": "Au 0.00 0.00 0.00; Ru -1.37 0.00 -2.32; Ru 1.37 0.00 -2.32; Ru 0.00 -2.16 -1.61; Ru 0.00 2.17 -1.61; Ru -2.70 -2.12 -1.63; Ru -2.70 2.12 -1.63; Ru 2.70 -2.12 -1.63; Ru 2.70 2.12 -1.63"}, "saddle of the hop in the easiest direction": {"energy_over_the_lowest_site_eV": 0.243, "place": "0.2 Å from a hollow of the trough", "nearest_neighbours_A": "1 Ru at 2.50, 2 Ru at 2.85", "height_over_the_clean_slab's_outermost_atom_A": 1.72, "most_displaced_atom_of_the_slab": "Ru, by 0.12 Å", "adatom's_Bader_charge_e": -0.29, "adatom's_Hirshfeld_moment_muB": 0.0, "change_in_the_work_function_eV": -0.04, "adatom's_rough_share_of_the_motion_along_the_path": 0.99, "atoms_around_the_adatom_A": "Au 0.00 0.00 0.00; Ru 0.00 -0.25 -2.49; Ru 1.33 1.88 -1.67; Ru -1.33 1.88 -1.67; Ru 1.33 -2.35 -1.68; Ru -1.33 -2.35 -1.68; Ru 2.71 -0.24 -2.37; Ru -2.71 -0.24 -2.37"}, "saddle of the hop in another direction": {"energy_over_the_lowest_site_eV": 0.673, "place": "a short bridge, on a row", "nearest_neighbours_A": "2 Ru at 2.59", "height_over_the_clean_slab's_outermost_atom_A": 2.25, "most_displaced_atom_of_the_slab": "Ru, by 0.03 Å", "adatom's_Bader_charge_e": -0.25, "adatom's_Hirshfeld_moment_muB": 0.0, "change_in_the_work_function_eV": -0.09, "adatom's_rough_share_of_the_motion_along_the_path": 0.99, "atoms_around_the_adatom_A": "Au 0.00 0.00 0.00; Ru -1.35 0.00 -2.21; Ru 1.36 0.00 -2.21; Ru 0.00 2.12 -2.90; Ru 0.00 -2.12 -2.90; Ru 0.00 0.00 -4.45; Ru -2.69 2.11 -2.90; Ru -2.69 -2.11 -2.90; Ru 2.70 2.11 -2.90; Ru 2.70 -2.11 -2.90"}}, "clean_surface": {"work_function_eV": {"PBEsol": 4.86, "r²SCAN+rVV10": 4.87, "RPBE": 4.57}, "top_layer's_d_band_centre_from_the_Fermi_level_eV": {"PBEsol": {"Ru": -1.56}}, "largest_Hirshfeld_moment_of_an_atom_muB": {"PBEsol": 0.0, "r²SCAN+rVV10": 0.99, "RPBE": 0.15}}, "free_atom": {"moment_muB": {"PBEsol": 1.0, "r²SCAN+rVV10": 1.0, "RPBE": 1.0}}, "notes_on_the_results": {"doubts": ["For the lowest site, saddle of the hop in the easiest direction, saddle of the hop in another direction and clean slab, the program warned in RPBE that it couldn't confirm the electronic state as the lowest.", "The clean slab is magnetic in r²SCAN+rVV10 (up to 0.99 μB on an atom) and RPBE (up to 0.15 μB on an atom), but not in PBEsol. That magnetism may be an error of the functional, which its values then carry."]}, "run_times": ["r²SCAN+rVV10 relaxation of a bulk metal in the DFT code (2 atoms): 12 s on 8 vCPUs (AMD EPYC).", "r²SCAN+rVV10 relaxation of a clean slab (64 atoms): 2,455 s on 16 vCPUs (AMD EPYC).", "PBEsol relaxation of a bulk metal in the DFT code (2 atoms): 8 s on 8 vCPUs (AMD EPYC).", "PBEsol relaxation of a clean slab, 2 runs (64 atoms): 76 to 280 s each on 16 vCPUs (AMD EPYC).", "search for sites and paths on the learned potential PET-MAD-S v1.6.0 (65 atoms): 186 s on 8 vCPUs (AMD EPYC).", "PBEsol single points that steer the search in the DFT code, 3 runs (65 atoms): 54 to 273 s each on 16 vCPUs (AMD EPYC, Intel Xeon, Intel Xeon 6975P-C).", "search for sites and paths on the learned potential PET-OMAD-S v1.0.0, corrected to the DFT points so far, 3 runs (65 atoms): 145 to 321 s each on 8 vCPUs (AMD EPYC, Intel Xeon).", "PBEsol points that settle a minimum, and its search for lower states, in the DFT code (65 atoms): 664 s on 16 vCPUs (AMD EPYC).", "PBEsol points that settle a saddle, and its search for lower states, in the DFT code, 2 runs (65 atoms): 495 to 1,612 s each on 16 vCPUs (AMD EPYC, Intel Xeon).", "PBEsol single point of a clean slab, with the search for lower states, in the DFT code (64 atoms): 304 s on 16 vCPUs (AMD EPYC).", "PBEsol states of a free atom in the DFT code (1 atoms): 10 s on 8 vCPUs (AMD EPYC).", "PBEsol single points for the adatom's vibrations in the DFT code, 3 runs (65 atoms): 255 to 270 s each on 16 vCPUs (AMD EPYC 9755).", "r²SCAN+rVV10 single point of a clean slab, with the search for lower states, in the DFT code (64 atoms): 448 s on 16 vCPUs (AMD EPYC).", "r²SCAN+rVV10 states of a free atom in the DFT code (1 atoms): 21 s on 8 vCPUs (AMD EPYC).", "r²SCAN+rVV10 points that settle a minimum, and its search for lower states, in the DFT code (65 atoms): 1,631 s on 16 vCPUs (Intel Xeon).", "r²SCAN+rVV10 points that settle a saddle, and its search for lower states, in the DFT code, 2 runs (65 atoms): 519 to 563 s each on 16 vCPUs (AMD EPYC).", "RPBE relaxation of a bulk metal in the DFT code (2 atoms): 8 s on 8 vCPUs (AMD EPYC).", "RPBE relaxation of a clean slab, 2 runs (64 atoms): 275 to 700 s each on 16 vCPUs (AMD EPYC).", "RPBE single point of a clean slab, with the search for lower states, in the DFT code (64 atoms): 971 s on 16 vCPUs (AMD EPYC).", "RPBE states of a free atom in the DFT code (1 atoms): 9 s on 8 vCPUs (AMD EPYC).", "RPBE points that settle a minimum, and its search for lower states, in the DFT code (65 atoms): 1,163 s on 16 vCPUs (Intel Xeon).", "RPBE points that settle a saddle, and its search for lower states, in the DFT code, 2 runs (65 atoms): 1,602 to 1,805 s each on 16 vCPUs (AMD EPYC, Intel Xeon)."]}